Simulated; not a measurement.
{"formula": "InSnSb", "space_group": "P6_3mc", "property": "electric field gradients and quadrupole couplings", "method": {"name": "r²SCAN+rVV10", "program": "dft", "known_error": "In our tests on 74 crystals, 83 quadrupole couplings of various elements lay typically 10% from the measured ones, and within 25% four times in five, though small ones can be far off."}, "notes": ["The gradients are for atoms at rest. Vzz is the tensor's principal value of largest size. A coupling is the size of eQVzz/h, for the isotope's tabulated quadrupole moment Q (Stone, IAEA, INDC(NDS)-0833, 2021).", "Spin–orbit coupling is left out, which can move the gradients at and beside In, Sn and Sb. In our tests it moved some heavy elements' by next to nothing, and Bi's in Bi₂Se₃ by over half."], "caution": "Some of these results are doubtful; see the notes after them.", "structure": {"cell": {"a": 4.259, "c": 11.133}, "sites": [["In", "2b", "1/3", "2/3", 0], ["Sn", "2b", "1/3", "2/3", 0.3216], ["Sb", "2a", 0, 0, 0.1685]], "relaxed_in": "r²SCAN+rVV10", "starting_structure": "a calculated one from the Alexandria database"}, "values": {"sites": {"In": {"Vzz_1e21_V_per_m2": -1.83, "asymmetry": 0.0, "isotope": "115In", "quadrupole_coupling_size_MHz": 34.1, "highest_NQR_line_MHz": 5.68}, "Sn": {"Vzz_1e21_V_per_m2": -1.04, "asymmetry": 0.0}, "Sb": {"Vzz_1e21_V_per_m2": 1.13, "asymmetry": 0.0, "Vzz_axis": "along c", "isotope": "121Sb", "quadrupole_coupling_size_MHz": 14.9, "highest_NQR_line_MHz": 4.47}}}, "ground_state": {"method": "r²SCAN+rVV10", "program": "dft", "energy_above_hull_meV_per_atom": 125, "magnetic_order": "none"}, "notes_on_the_results": {"notes": ["At Sb, a coarser mesh of k-points changes the gradient by 7%.", "By Löwdin's projections, Sb's p orbital along the axis of Vzz holds 1.12 electrons, and the two across it 1.12 each on average. These counts move charge from anions to cations, so they compare only between sites with like neighbours, and to about 0.03 electron. In our tests an imbalance of under 0.2 electron followed the gradient poorly.", "At In and Sn, a coarser mesh of k-points may change the gradient by up to a quarter, or by 0.04 × 10²¹ V/m² where it is small."]}, "run_times": {"this_property": ["r²SCAN+rVV10 single point with electric field gradients (6 atoms, 2,888 k-points): 8 s on 16 vCPUs (AMD EPYC).", "r²SCAN+rVV10 single point with electric field gradients (6 atoms, 1,350 k-points): 28 s on 4 vCPUs (AMD EPYC).", "r²SCAN+rVV10 single point (6 atoms, 720 k-points): 28 s on 4 vCPUs (AMD EPYC).", "Together these used 5.9 vCPU-minutes."]}}